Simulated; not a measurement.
{"formula": "Ba6PdAu2", "space_group": "Pnnm", "property": "relaxed structure and formation energy", "method": {"name": "r²SCAN", "program": "dft", "known_error": "On alloys and other crystals with few anions or none in our tests, it missed measured formation enthalpies by 0.05 eV per atom and volumes by 1.5% on average. Its competing phases and elements may have used any of our builds. Put on one zero, their energies agreed within 0.13 meV per atom in nine of ten, but about one magnetic run in fifty ended in another state."}, "notes": ["A learned potential took the relaxation's first steps, and DFT finished it. No distortion of lower symmetry was looked for, except any that an order of spins or orbitals brings, so the crystal may be unstable against one.", "The values with spin–orbit coupling rest on a further run, with no atom moved. All the others leave it out.", "The hull is built from a list of measured and predicted phases of these elements, in the same method. Most of those were relaxed by a learned potential and then loosely by DFT, which in a few left the potential's cell as it was.", "In our tests the cohesive energies of 22 transition metals missed by 0.4 eV per atom on average, and a compound carries its elements' errors in proportion.", "The states at the Fermi level are averaged over about 0.1 eV.", "A label such as Ba1 counts that element's sites, in the structure's order.", "The formation energy is relative to bcc Ba, fcc Pd (ferromagnetic in r²SCAN, unlike the real metal; the moments lower that metal by about 10 meV per Pd atom) and fcc Au.", "Our list of phases has no other structure of this formula, so none was compared."], "structure": {"cell": {"a": 7.665, "b": 8.145, "c": 13.852}, "sites": [["Ba", "4g", 0.2235, 0.3279, 0], ["Ba", "8h", 0.2374, 0.8356, 0.1623], ["Pd", "2a", 0, 0, 0], ["Au", "4f", 0, 0.5, 0.1761]], "relaxed_in": "r²SCAN", "before_relaxation": {"source": "a calculated one from the Alexandria database", "space_group": "Pnnm", "cell": {"a": 7.649, "b": 8.194, "c": 13.983}, "sites": [["Ba", "4g", 0.2278, 0.3287, 0], ["Ba", "8h", 0.2394, 0.8353, 0.1616], ["Pd", "2a", 0, 0, 0], ["Au", "4f", 0, 0.5, 0.1752]]}}, "values": {"formation_energy_eV_per_atom": -0.531, "energy_above_hull_meV_per_atom": 0, "cohesive_energy_eV_per_atom": 3.11, "band_gap_eV": 0.0, "states_at_fermi_level_per_eV_per_atom": 0.63, "unenhanced_sommerfeld_coefficient_mJ_per_K2_per_mol_of_atoms": 1.49, "density_g_per_cm3": 5.09, "volume_Å3_per_atom": 48.05, "magnetic_order": "none", "formation_energy_with_spin_orbit_eV_per_atom": -0.527, "band_gap_with_spin_orbit_eV": 0.0, "states_at_fermi_level_with_spin_orbit_per_eV_per_atom": 0.63, "dimensions_of_bonding": 3, "is_polar": false, "nearest_neighbours_Å": {"Ba–Pd": 3.17, "Ba–Au": 3.29}, "neighbours": {"Ba1": "1 Pd at 3.17 Å and 2 Au at 3.29 Å", "Ba2": "1 Pd at 3.19 Å and 2 Au at 3.29 and 3.30 Å", "Pd": "6 Ba (2 at 3.17 and 4 at 3.19 Å) [octahedron]", "Au": "6 Ba (4 at 3.29 and 2 at 3.30 Å) [octahedron, angles 84 to 94°]"}, "lowest_mixture_of_other_formulas": [{"formula": "Ba2Au", "space_group": "Fd-3m", "share_of_atoms": 0.667, "formation_energy_eV_per_atom": -0.562, "structure_is_from": "Alexandria"}, {"formula": "Ba2Pd", "space_group": "R3m", "share_of_atoms": 0.333, "formation_energy_eV_per_atom": -0.452, "structure_is_from": "OQMD"}], "energy_above_that_mixture_meV_per_atom": -6}, "notes_on_the_results": {"notes": ["The relaxed crystal is itself among the listed phases, one from Alexandria.", "No lower state came from starting with parallel or opposed spins."]}, "run_times": {"relaxation_and_ground_state": ["The learned potential PET-MAD, first guess at the structure, which DFT may not use (18 atoms): 12 s on 4 vCPUs (AMD EPYC).", "r²SCAN single point, 11 runs (18 atoms): from 18 s (48 k-points, light settings) to 5.7 min (48 k-points, spin-polarised, light settings) on 4 vCPUs, summing to 32 min.", "r²SCAN relaxation, 2 runs (18 atoms): 81 s (108 k-points, 2 steps) and 1.9 min (48 k-points, 5 steps) on 4 vCPUs.", "r²SCAN single point with band energies (18 atoms, 75 k-points, bands at 86 k-points): 83 s on 4 vCPUs (AMD EPYC 9R45).", "r²SCAN single point with density of states (18 atoms, 24 k-points, 192-point k-mesh for the density of states): 75 s on 4 vCPUs (Intel Xeon Platinum 8259CL).", "r²SCAN+SOC single point with density of states (18 atoms, 24 k-points, 192-point k-mesh for the density of states): 6 s on one H100 GPU.", "Together these used 2.5 vCPU-hours and 6 s of an H100."]}}